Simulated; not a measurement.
{"step": "cyclo[C(CH2CH3)(SiH3)CHCHCHCH]* → (EtCp)* + SiH3*", "abbreviations": {"EtCp": "ethylcyclopentadienyl, C7H9"}, "face": "CoSi₂(110)", "about": "Part of a network of reactions for the thermal atomic layer deposition of CoSi2 on itself. The slab was cut from the crystal at rev-vdW-DF2's lattice (a = 5.349 Å), and is 7.6 Å thick, with its lowest 60% of atoms held and Co and Si outermost. In rev-vdW-DF2 its surface energy is 16% above that of the lowest face that was tried, (111), at chemical potentials midway between those of the film's equilibria with its two neighbouring solids. In rev-vdW-DF2's tests of this slab with Cl, CO and an adatom, a finer k-mesh than the energies' moved an energy of adsorption by up to 0.03 eV (1.8%), a wider cell (where the site was the same) by 0.02 eV (1.3%), and more held layers by 0.03 eV (1.8%), where the percentages are of those energies' mean size.", "method": "Plane-wave PAW DFT in our DFT code. rev-vdW-DF2 made the structures and vibrations, from starts that learned potentials proposed, and r²SCAN+rVV10, optB88-vdW and RPBE are single points on those structures. optB88-vdW is close kin to rev-vdW-DF2, so their agreement shows little, and RPBE has no dispersion, so it binds large fragments too weakly. A star marks what is adsorbed. Each fragment is alone in its cell on a clean face, where a film that grows is crowded and rough. Energies are electronic, with no zero-point energy unless they say so. The slab is Co30Si60, with its lowest 54 atoms held, in a cell of 1.21 nm² by 27.5 Å, with a dipole correction. Its k-mesh is 2×2 shifted for structures and 3×3 shifted for energies, which are extrapolated from a Gaussian smearing of 0.2 eV. Each energy had a search for lower electronic states. rev-vdW-DF2's also tested for a magnet, and the other methods have spin only where it found one. Wavenumbers are with the slab held still, so by the reduced mass the stretch of a bond to one of its atoms is too low, by up to about half where that atom is much the lighter. Reactants and products are each at their lowest found, and apart, from runs that aren't among those timed here. For a metal complex that any cycle doses, a whole silane, H2, O2, O3 and N2O, that is only among the forms in which it lands from the gas. Free molecules and solids were relaxed in rev-vdW-DF2 too, in cells and meshes of their own, and each method has one cutoff for them and the slab. Atoms count as bonded within 1.22 times the sum of their covalent radii plus 0.1 Å, and hollows of different stacking aren't told apart.", "search": "The learned potential PET-MAD began 18 scans and 40 guesses with the bonds half made, and refined the lowest, which it also tried at 24 other places. Another learned potential climbed from 32 copies of the lowest tops. DFT tried 3 of the lowest paths, and a lower one may exist. Moves between sites and conformers are taken to be faster than the step. One calculator jumped between all these structures, which is the likely cause of any warning on its trajectory's energy.", "known_errors": ["Against 15 barriers of small molecules on Ru, Rh, Ir and NiAl, derived from measurements (three are those of functionals that match molecular beams, one of them RPBE), the mean absolute error was 0.41 eV (46% of the mean size) in rev-vdW-DF2, 0.50 (55%) in r²SCAN+rVV10, 0.35 (39%) in optB88-vdW and 0.16 (18%) in RPBE. On average rev-vdW-DF2 put the 7 from the gas 0.56 eV (77%) too low, the 5 splittings on the surface 0.29 eV (31%) too low and the 3 recombinations 0.28 eV (22%) too high. In rev-vdW-DF2, 29 differences between them of over 0.2 eV (0.87 on average) were 58% off, and 86% had the right sign. So rev-vdW-DF2 missed our pass mark (0.2 eV and 25%, with differences under 50% off and 85% right in sign). RPBE met it. Trends between faces are barely tested. No measured case had a halogen, a precursor or a large ligand, or was on Mo or a silicide.", "A random 162 steps were searched again on PET-MAD alone, about three times as hard and from another seed. In rev-vdW-DF2 its top was over 0.1 eV lower (about 14% of a typical barrier) in 24, and that much higher in 11. Only 10 of the lower ones were converged saddles that lead to the products, and those were at most 0.5 eV lower.", "As a test of the program alone, VASP made r²SCAN+rVV10 single points on the same structures for 1099 steps of smaller fragments without spin. Its barriers differed from our DFT code's by a mean 0.004 eV (0.6% of their mean size), and by at most 0.03."], "outcome": "The top is a saddle that was converged on DFT's forces, with a negative curvature along its mode. DFT relaxations from its two sides gave the structures before and after it. Those could stop at 0.05 eV/Å, so either may be a shelf and no true minimum.", "top_above_the_reactants_eV": {"r²SCAN+rVV10": 2.2, "optB88-vdW": 1.98, "RPBE": 2.43}, "top_above_the_free_molecule_eV": {"r²SCAN+rVV10": 0.25, "optB88-vdW": 0.59, "RPBE": 2.27, "signs": "agree"}, "reaction_energy_eV": {"rev-vdW-DF2": -0.65, "r²SCAN+rVV10": -0.72, "optB88-vdW": -0.66, "RPBE": -0.59, "range": "0.13 eV, 20% of their mean size (0.07 eV without RPBE)", "signs": "agree"}, "rates": {"about": "By transition-state theory, at kT/h over the highest in free energy of the top and the two sides, with no tunnelling, diffusion or count of equivalent paths. Where two fragments meet, a constant is per site, and is to be multiplied by both coverages. The adsorbate's atoms vibrate harmonically on a rigid slab, with imaginary modes and those under 50 cm⁻¹ raised to that, which understates the entropy of what is loosely bound.", "°C": [200, 300, 400], "forward": {"rev-vdW-DF2_zero_point_change_to_the_top_eV": -0.12, "rev-vdW-DF2_prefactor_over_the_top_at_300_°C_per_s": "1.4e+13", "log10_rate_constant_per_s": {"rev-vdW-DF2": [-7.9, -4.2, -1.5], "r²SCAN+rVV10": [-9.1, -5.1, -2.3], "optB88-vdW": [-6.8, -3.3, -0.8], "RPBE": [-11.6, -7.2, -4.1], "range": [4.8, 3.9, 3.3], "range_without_RPBE": [2.3, 1.8, 1.5]}}, "backward": {"rev-vdW-DF2_zero_point_change_to_the_top_eV": -0.12, "rev-vdW-DF2_prefactor_over_the_top_at_300_°C_per_s": "4.4e+12", "log10_rate_constant_per_s": {"rev-vdW-DF2": [-15.3, -10.4, -6.9], "r²SCAN+rVV10": [-17.2, -12.0, -8.3], "optB88-vdW": [-14.3, -9.6, -6.3], "RPBE": [-18.3, -12.9, -9.1], "range": [4.0, 3.3, 2.8], "range_without_RPBE": [2.9, 2.4, 2.0]}}, "from_the_gas": {"about": "Of an ideal gas that is trapped at every collision, and then either leaves or takes this step, on 15 sites a nm².", "collisions_per_site_and_s_at_10_Pa": [7200.0, 6600.0, 6100.0], "log10_chance_per_collision": {"rev-vdW-DF2": [-10.3, -9.5, -8.8], "r²SCAN+rVV10": [-7.3, -7.0, -6.7], "optB88-vdW": [-10.9, -9.9, -9.2], "RPBE": [-28.8, -24.7, -21.8], "range": [21.5, 17.7, 15.1], "range_without_RPBE": [3.6, 2.9, 2.5]}}}, "in_rev-vdW-DF2": {"apart": {"cyclo[C(CH2CH3)(SiH3)CHCHCHCH]*": "Si to 1 Co and 1 Si; H to 1 Co; H to 1 Si; C to 1 Co (×2)", "(EtCp)*": "C to 1 Co and 1 Si (×2); C to 1 Co", "SiH3*": "Si to 1 Co and 1 Si; H to 1 Co"}, "along_the_path": {"before": {"eV_against_the_top_on_the_structures_mesh": -1.84, "parting_C8–Si9_Å": 1.94, "bonded": "H to 1 Co; C to 1 Si (×4)"}, "top": {"eV_against_the_top_on_the_structures_mesh": 0.0, "parting_C8–Si9_Å": 2.93, "bonded": "C to 1 Co (×2); H to 1 Co; C to 1 Si (×4)"}, "after": {"eV_against_the_top_on_the_structures_mesh": -0.14, "parting_C8–Si9_Å": 3.84, "bonded": "C to 1 Co (×2); H to 1 Co; C to 1 Si (×4)"}}, "at_the_top": {"bonds_to_the_slab_Å": {"C5–Co(s)": [2.28], "H6–Co(s)": [1.64], "C8–Co(s)": [2.27], "C13–Si(s)": [1.97], "C15–Si(s)": [1.95], "C17–Si(s)": [1.96], "C19–Si(s)": [1.97]}, "own_bonds_Å": {"C1–C5": 1.52, "C5–H6": 1.23, "C5–C8": 1.47, "Si9–H10": 1.5, "Si9–H11": 1.5, "Si9–H12": 1.5, "C8–C13": 1.51, "C13–C15": 1.54, "C15–C17": 1.59, "C8–C19": 1.5, "C17–C19": 1.54}, "bader_charge_e": -2.19, "bader_charges_e": {"C1": 0.03, "C5": -0.03, "C8": -0.14, "Si9": 1.97, "C13": -0.53, "C15": -0.58, "C17": -0.57, "C19": -0.53}, "work_function_eV": {"clean": 5.09, "with_it": 4.4}, "d_band_centre_of_the_bonded_atoms_when_clean_eV": -1.17, "moment_of_the_cell_μB": 0.74, "largest_move_of_a_slab_atom_Å": 0.61, "wavenumbers_cm-1": "379i 55 74 104 117 121 169 189 209 215 234 258 311 359 398 420 480 553 579 624 650 718 725 764 842 902 908 919 938 968 983 995 1028 1041 1057 1079 1085 1123 1156 1177 1200 1225 1281 1318 1362 1427 1437 1642 1675 2090 2135 2143 2914 2934 2939 2948 2956 2971 3002 3018", "structure_Å": "C1 0.00 0.00 3.29; H2 -0.50 -0.23 4.24; H3 0.98 0.44 3.51; H4 0.17 -0.95 2.75; C5 -0.84 0.97 2.46; H6 -0.04 1.33 1.60; H7 -0.95 1.95 2.96; C8 -2.14 0.50 1.96; Si9 -3.18 0.34 4.69; H10 -2.91 -0.87 5.53; H11 -2.41 1.51 5.21; H12 -4.65 0.65 4.72; C13 -3.31 1.40 1.68; H14 -3.43 2.20 2.43; C15 -4.55 0.51 1.52; H16 -5.22 0.64 2.38; C17 -4.02 -1.00 1.53; H18 -4.48 -1.51 2.40; C19 -2.50 -0.94 1.69; H20 -2.11 -1.64 2.44; Co(s) -0.80 1.00 0.19; Si(s) -2.84 2.29 -0.02; Si(s) -5.59 1.09 -0.02; Si(s) -4.46 -2.11 -0.01; Si(s) -1.58 -1.31 -0.01"}}, "doubts": ["Some of these results are doubtful; see the notes after them."], "notes_on_the_results": {"doubts": ["On PET-MAD the molecule broke as it landed in 47 of 112 tries, so it probably also has a faster way to split than this one."]}, "run_times": ["a search for a fragment's poses with the learned potential PET-MAD (110 atoms): 1,320 s on 16 vCPUs (AMD EPYC).", "a search for a step's saddles with the learned potential PET-MAD (110 atoms): 5,088 s on 16 vCPUs (AMD EPYC).", "rev-vdW-DF2 search for a saddle and its ends in our DFT code, with the learned potential PET-MAD choosing the steps, 3 runs (110 atoms): 1,128 to 3,524 s each on 16 vCPUs (AMD EPYC, Intel Xeon).", "rev-vdW-DF2 relaxation of a slab in our DFT code (90 atoms): 25 s on 16 vCPUs (AMD EPYC).", "rev-vdW-DF2 single point on a slab in our DFT code, with a search for lower electronic states, 3 runs (90 to 110 atoms): 54 to 1,047 s each on 16 vCPUs (Intel Xeon).", "r²SCAN+rVV10 single point on a slab in our DFT code, with a search for lower electronic states (90 atoms): 262 s on 16 vCPUs (Intel Xeon).", "optB88-vdW single point on a slab in our DFT code, with a search for lower electronic states (90 atoms): 86 s on 16 vCPUs (AMD EPYC).", "RPBE single point on a slab in our DFT code, with a search for lower electronic states (90 atoms): 65 s on 16 vCPUs (AMD EPYC).", "searches for saddles and their ends with a learned potential, and not DFT (110 atoms): 38 s on one shared H100.", "r²SCAN+rVV10 single point on a slab in our DFT code, with a search for lower electronic states, 2 runs (110 atoms): 247 to 341 s each on 32 vCPUs (AMD EPYC).", "optB88-vdW single point on a slab in our DFT code, with a search for lower electronic states, 2 runs (110 atoms): 156 to 257 s each on 32 vCPUs (AMD EPYC, Intel Xeon).", "RPBE single point on a slab in our DFT code, with a search for lower electronic states, 2 runs (110 atoms): 116 to 177 s each on 32 vCPUs (AMD EPYC).", "rev-vdW-DF2 force constants of an adsorbate by finite differences in our DFT code, 8 runs (110 atoms): 490 to 1,620 s each on 16 vCPUs (AMD EPYC, Intel Xeon).", "rev-vdW-DF2 single point on a slab in our DFT code, with a search for lower electronic states (110 atoms): 356 s on 32 vCPUs (Intel Xeon)."]}